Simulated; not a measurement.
{"formula": "Sr2InGaS5", "space_group": "Cmc2_1", "property": "band gap under pressure", "method": {"name": "r²SCAN, from cells of slightly less and more volume with the shape and atoms relaxed, at 0 K", "program": "dft", "known_error": "In our tests of r²SCAN on nine mostly stiff crystals without moments, the gap's dE/d ln V was on average 1.0 eV from the measured one and its dE/dP 7 meV per GPa, though a soft crystal's error per GPa can be many times that."}, "notes": ["The remaining notes are on the crystal's structure and ground state.", "The gap in r²SCAN is typically 20 to 30% too narrow, by our tests."], "caution": "Some of these results are doubtful; see the notes after them.", "values": {"gap_slope_with_pressure_meV_per_GPa": -12.8, "gap_slope_with_log_volume_eV": 0.62, "least_direct_gap_slope_with_log_volume_eV": 0.33, "hydrostatic_bulk_modulus_GPa": 48.6}, "structure": {"cell": {"a": 3.868, "b": 18.013, "c": 12.096}, "sites": [["Sr", "4a", 0, 0.1134, 0], ["Sr", "4a", 0, 0.1227, 0.3698], ["In", "4a", 0, 0.2186, 0.6521], ["Ga", "4a", 0, 0.4399, 0.2379], ["S", "4a", 0, 0.0471, 0.6324], ["S", "4a", 0, 0.2854, 0.0081], ["S", "4a", 0, 0.3171, 0.2971], ["S", "4a", 0, 0.3557, 0.6814], ["S", "4a", 0, 0.4979, 0.4005]], "relaxed_in": "r²SCAN", "starting_structure": "a calculated one from the Alexandria database"}, "ground_state": {"method": "r²SCAN", "program": "dft", "energy_above_hull_meV_per_atom": 20, "band_gap_eV": 2.24, "magnetic_order": "none"}, "notes_on_the_results": {"notes": ["With 2% less and more volume (steps of 0.02 in ln V), and the shape and atoms relaxed, the pressure changes by +1.02 and −0.92 GPa, which is a bulk modulus of 48.6 GPa. Each 1% of volume changes a by 0.14%, b by 0.67% and c by 0.19%.", "The r²SCAN gap changes by −13 meV when squeezed and by +12 meV when stretched, so dE/d ln V is 0.62 eV and dE/dP is −12.8 meV per GPa.", "The least direct gap changes by −7 meV when squeezed and by +6 meV when stretched, so its dE/d ln V is 0.33 eV and its dE/dP is −6.9 meV per GPa.", "A slope of under 1 eV in the volume is within the method's error, so even its sign is unsure."]}, "run_times": {"this_property": ["r²SCAN relaxation in a fixed cell, 8 runs (18 atoms, 120 k-points): from 21 s (5 steps) to 36 s (6 steps) on 16 vCPUs (AMD EPYC), summing to 3.7 min.", "r²SCAN single point with band energies, 3 runs (18 atoms, 24 k-points, bands at 55 k-points): 16 to 22 s each on 16 vCPUs (AMD EPYC), summing to 56 s.", "Together these used 75 vCPU-minutes."]}}